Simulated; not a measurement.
{"property": "energy of a planar fault", "host": "AlP", "host_structure": "zinc-blende", "fault": "twin lamella three spacings thick on (1 1 1)", "series": ["The twin lamella three spacings thick on (1 1 1) in zinc-blende crystals", "Planar faults in zinc-blende AlP"], "definition": "The energy is the excess over the perfect crystal, for each unit of the fault's area. The energy is the whole inclusion's, with both its faces.", "method": "r²SCAN, with plane waves and PAW, in a periodic cell of 36 atoms with no vacuum, and one fault in its 57 Å. The stacking defines the structure, so none was searched for. The atoms and the cell relaxed along the normal, keeping the threefold symmetry. The plane waves faded out smoothly about a cutoff of 300 eV, with Gaussian smearing of 0.01 eV, and energies are taken to zero width. It was relaxed on 7×7×1 k-points, and its energy is on 12×12×1. The DFT code's search for lower electronic states ran on each final structure, and included magnetic ones. HSE06, PBEsol and LDA repeated it as single points on r²SCAN's structures, at 300, 300 and 300 eV. The structures were scaled by 0.998 for PBEsol and 0.992 for LDA, which brings the pure host to that functional's own volume. HSE06 took the coarser mesh, and its energies add r²SCAN's change from that to the finer one. TASK gave band edges alone. There is no spin–orbit coupling, and no vibration or temperature. Neighbours are listed out to 2.89 Å, or to 1.22 times the nearest one's distance if that is more.", "known_errors": "Against measured intrinsic, I2 and single Shockley faults in 20 semiconductors, the median error was 10% (6 mJ/m²) in r²SCAN, 11% in HSE06, 18% in PBEsol and 29% in LDA. r²SCAN missed by a factor of 1.7 to 4.6 in ZnO, where it was low, and in GaN, InN, BeO, ZnS and ZnSe, where it was high. Other stackings' energies weren't checked. Cells half as long again moved 14 faults' energies by 1.2 mJ/m² (0.5%) on average, and at most by 9 (2.5%).", "fault_energy_mJ_per_m2": {"r2SCAN": 18.7, "HSE06": 15.4, "PBEsol": 6.4, "LDA": 7.9}, "agreement": "The methods agree on the sign. They span 12.3, or 102% of their mean size.", "band_edges": {"about": "These are one-electron levels of the repeated cell, with no exciton. Each shift is from the perfect crystal's edge, aligned by the atoms' potentials midway between faults, and a narrowing over the gap means that the bands overlap. r²SCAN looked for the edges at the crystal's valleys and along lines of the plane's zone, and the other functionals took its best k-points, which are in the cell's first two reciprocal vectors. A share is a level's within 7 Å of a fault's middle, where 28% of the atoms lie. A level that the fault binds weakly or repels depends on the faults' spacing, and on the field that their steps of potential leave between them. A shift away from the gap comes from the repetition, and a lone fault has none. Against 12 measured falls of an exciton's energy at stacking faults, HSE06's narrowing had a median error of 23% (0.03 eV). It was within 15% for six of seven faults in 4H-SiC and 78% too large for the (4,1) fault, and 31 to 52% too small in GaN, ZnO and GaAs. Other boundaries' levels weren't checked. Cells half as long again moved five narrowings by 0.02 eV (14%) on average, and more than doubled 3C-SiC's, which is polar.", "HSE06": {"perfect_gap_eV": 2.281, "narrowing_eV": -0.015, "last_filled_level": {"shift_eV": 0.021, "share_near_a_fault": 0.57, "k_in_the_plane": [0.0, 0.0]}, "first_empty_level": {"shift_eV": 0.036, "share_near_a_fault": 0.03, "k_in_the_plane": [0.5, 0.5]}}, "r2SCAN": {"perfect_gap_eV": 1.925, "narrowing_eV": -0.017, "last_filled_level": {"shift_eV": 0.018, "share_near_a_fault": 0.55, "k_in_the_plane": [0.0, 0.0]}, "first_empty_level": {"shift_eV": 0.036, "share_near_a_fault": 0.03, "k_in_the_plane": [0.5, 0.5]}}, "TASK": {"perfect_gap_eV": 2.48, "narrowing_eV": -0.017, "last_filled_level": {"shift_eV": 0.02, "share_near_a_fault": 0.5, "k_in_the_plane": [0.0, 0.0]}, "first_empty_level": {"shift_eV": 0.037, "share_near_a_fault": 0.03, "k_in_the_plane": [0.5, 0.5]}}, "agreement_on_the_narrowing": "The methods agree on the sign. They span 0.002, or 12% of their mean size."}, "rise_in_an_electron's_potential_energy_across_the_fault_towards_the_cation_face_eV": {"r2SCAN": 0.067, "HSE06": 0.072, "PBEsol": 0.064, "LDA": 0.06}, "at_the_fault_r2SCAN": {"energy_for_each_cell_of_the_plane_meV": 15.1, "area_of_that_cell_ang2": 13.0, "on_the_coarser_mesh_mJ_per_m2": 18.9, "expansion_along_the_normal_ang": 0.017, "before_relaxing_mJ_per_m2": 19.5, "layers_by_cubic_or_hexagonal_stacking": "ccccccchcchccccccc", "nearest_inequivalent_atoms": [{"element": "P", "height_ang": -3.56, "stacking": "hexagonal", "neighbours_ang": "3 Al at 2.371, 1 Al at 2.379", "bader_charge_e": -2.21}, {"element": "Al", "height_ang": -2.77, "stacking": "cubic", "neighbours_ang": "4 P at 2.371", "bader_charge_e": 2.22}, {"element": "P", "height_ang": -0.4, "stacking": "cubic", "neighbours_ang": "4 Al at 2.372", "bader_charge_e": -2.21}, {"element": "Al", "height_ang": 0.39, "stacking": "cubic", "neighbours_ang": "4 P at 2.372", "bader_charge_e": 2.21}, {"element": "P", "height_ang": 2.76, "stacking": "cubic", "neighbours_ang": "4 Al at 2.374", "bader_charge_e": -2.22}, {"element": "Al", "height_ang": 3.56, "stacking": "hexagonal", "neighbours_ang": "3 P at 2.374, 1 P at 2.379", "bader_charge_e": 2.21}]}, "perfect_crystal_r2SCAN": {"space_group": "F-43m (216)", "unstrained_cell_to_which_the_indices_refer": {"a_ang": 5.478, "b_ang": 5.478, "c_ang": 5.478, "alpha": 90.0, "beta": 90.0, "gamma": 90.0}, "bulk_modulus_at_fixed_shape_and_sites_GPa": 90, "unstrained_gap_eV": 1.92, "atoms": [{"element": "P", "neighbours_ang": "4 Al at 2.372", "bader_charge_e": -2.21}, {"element": "Al", "neighbours_ang": "4 P at 2.372", "bader_charge_e": 2.21}]}, "structure_r2SCAN": {"space_group": "P3m1 (156)", "cell_ang": [[3.874, 0.0, 0.0], [1.937, 3.355, 0.0], [0.0, 0.0, 56.949]], "atoms_ang": ["Al 0.000 0.000 -0.009", "P 0.000 0.000 2.363", "Al 3.874 2.236 3.154", "P 3.874 2.236 5.526", "Al 1.937 1.118 6.316", "P 1.937 1.118 8.689", "Al 0.000 0.000 9.479", "P 0.000 0.000 11.852", "Al 3.874 2.236 12.642", "P 3.874 2.236 15.014", "Al 1.937 1.118 15.805", "P 1.937 1.118 18.177", "Al 0.000 0.000 18.967", "P 0.000 0.000 21.339", "Al 3.874 2.236 22.136", "P 3.874 2.236 24.515", "Al 0.000 0.000 25.303", "P 0.000 0.000 27.675", "Al 1.937 1.118 28.465", "P 1.937 1.118 30.837", "Al 3.874 2.236 31.633", "P 3.874 2.236 34.012", "Al 1.937 1.118 34.801", "P 1.937 1.118 37.173", "Al 0.000 0.000 37.963", "P 0.000 0.000 40.335", "Al 3.874 2.236 41.126", "P 3.874 2.236 43.498", "Al 1.937 1.118 44.288", "P 1.937 1.118 46.661", "Al 0.000 0.000 47.451", "P 0.000 0.000 49.824", "Al 3.874 2.236 50.614", "P 3.874 2.236 52.986", "Al 1.937 1.118 53.777", "P 1.937 1.118 56.149"]}, "run_times": ["r²SCAN relaxation of the perfect crystal, in the DFT code (2 atoms): 7 s on 8 vCPUs (AMD EPYC).", "r²SCAN relaxation of a fault, with single points of it and of the perfect crystal, in the DFT code (36 atoms): 78 s on 16 vCPUs (Intel Xeon 6975P-C).", "HSE06 single points on r²SCAN's structures, in the DFT code (36 atoms): 268 s on 16 vCPUs (Intel Xeon).", "PBEsol search for the perfect crystal's volume, in the DFT code (2 atoms): 6 s on 8 vCPUs (Intel Xeon).", "PBEsol single points on r²SCAN's structures, in the DFT code (36 atoms): 24 s on 16 vCPUs (Intel Xeon 6975P-C).", "LDA search for the perfect crystal's volume, in the DFT code (2 atoms): 8 s on 8 vCPUs (Intel Xeon).", "LDA single points on r²SCAN's structures, in the DFT code (36 atoms): 25 s on 16 vCPUs (Intel Xeon).", "TASK single points on r²SCAN's structures, in the DFT code (36 atoms): 110 s on 16 vCPUs (AMD EPYC 9755)."]}